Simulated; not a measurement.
{"formula": "Mg3TeO6", "space_group": "R3", "property": "large polarons", "method": {"name": "r²SCAN, by Fröhlich's model and Feynman's solution of it, from the band masses, the Born charges and the vibrations at Γ", "program": "dft", "known_error": "In our tests on six simple semiconductors and halides, the electrons' coupling lay within 20% of the value that follows from measurements in five (listed by Devreese, arXiv:cond-mat/0004497) and was half of it in CuCl (whose measured phonon we took from memory), and holes, edges of d or f bands and compounds of Pb, Bi or Po weren't tested."}, "notes": ["Spin–orbit coupling is left out. Where an edge is made of the levels of Te, other than s levels, it can change that carrier's mass severalfold, and the other values change with the mass.", "Masses are in electron masses, at the polar phonons' energy from each band edge, and α is the Fröhlich coupling. The model leaves out short-range forces, which can trap a carrier whatever its α.", "Here k is in the reciprocal vectors of the cell that is given.", "The remaining notes are on the crystal's structure and ground state.", "The gap in r²SCAN is typically 20 to 30% too narrow, by our tests."], "caution": "The crystal's structure or ground state is in some doubt; see the notes after the results.", "structure": {"cell": {"a": 5.146, "c": 13.839}, "sites": [["Mg", "3a", 0, 0, 0], ["Mg", "3a", 0, 0, 0.2104], ["Mg", "3a", 0, 0, 0.4938], ["Te", "3a", 0, 0, 0.6991], ["O", "9b", 0.0352, 0.6983, 0.7698], ["O", "9b", 0.0451, 0.372, 0.2761]], "relaxed_in": "r²SCAN", "starting_structure": "a calculated one from the Open Quantum Materials Database"}, "values": {"electron_frohlich_coupling": 1.79, "electron_polaron_binding_meV": 148, "electron_polaron_mass_m_e": 0.66, "hole_frohlich_coupling": null, "hole_polaron_binding_meV": null, "hole_polaron_mass_m_e": null, "mean_longitudinal_polar_phonon_meV": 80}, "ground_state": {"method": "r²SCAN", "program": "dft", "energy_above_hull_meV_per_atom": 10, "magnetic_order": "none"}, "notes_on_the_results": {"notes": ["ε∞ is 3.23 and ε₀ is 9.02, and 1/ε∞ − 1/ε₀, as a mean over directions, is 0.198. The longitudinal polar modes that screen most lie between 51 and 96 meV.", "Electrons, at Γ: the conductivity mass is 0.47, and α uses ⟨√m⟩² = 0.47. Summed over the polar modes, α is 1.79, and with a mean phonon of 80 meV the length √(ħ/2mω) is 10.0 Å. The polaron is bound by 148 meV, and its mass is 0.66.", "Holes, at a point near k = (0.33, −0.13, 0.23): the conductivity mass is 5.8, and α uses ⟨√m⟩² = 6.9. Summed over the polar modes, α is 6.80, and with a mean phonon of 81 meV the length √(ħ/2mω) is 2.6 Å. The polaron is bound by 629 meV, and its mass is 100. The polaron's binding and mass are unsure, since so strongly coupled a carrier may well trap itself and hop, which a large polaron's model doesn't describe. None of these numbers for the holes counts as a value, since in r²SCAN another valley at the zone-boundary point k = (0, 0.5, 1), or a flat stretch of the band, lies within 0.05 eV of their edge, and the model leaves that out.", "The remaining notes are on the crystal's structure and ground state.", "The crystal lies 10 meV per atom above another structure of this formula, one from the Materials Project in space group R-3."]}, "run_times": {"this_property": ["r²SCAN DFPT Γ-point phonons, permittivity and Born charges with their ground state (10 atoms, 98 k-points, further k-points of its own for the field's response): 26 s on 16 vCPUs (Intel Xeon).", "r²SCAN single point with band energies, 5 runs (10 atoms, 98 k-points): from 10 s (bands at 22 k-points) to 27 s (bands at 77 k-points) on 4 vCPUs (Intel Xeon), summing to 70 s.", "r²SCAN single point with band energies (10 atoms, 98 k-points, bands at 393 k-points): 7 s on 16 vCPUs (AMD EPYC).", "Together these used 13 vCPU-minutes."]}}